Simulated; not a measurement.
{"molecule": "GaMe2(NSi2H6)", "what": "The cross section and rate for the ionisation of (disilylamido)dimethylgallium by electrons, with its polarisability, in the gas", "formula": "C2H12GaNSi2", "ligands": {"Me": "methyl", "NSi2H6": "disilylamido"}, "about": "Each species is calculated as one molecule in vacuum, in its lowest form found. Molecules are chosen to fill series, and some have never been made.", "series": ["The ions of MMe2(NSi2H6), in the gas", "The ions of GaMe2X, in the gas"], "method": {"structure": "The lowest form found of the neutral, a singlet, from starts that the learned potential OrbMol-v2 proposed. It was relaxed in ωB97X-D3(BJ), in PySCF.", "cross_section": "The binary-encounter-Bethe (BEB) model of Kim and Rudd (Phys. Rev. A 50, 3954), a formula with no fitted constant, on the binding and kinetic energies of Hartree–Fock orbitals from PySCF 2.15.1. Those are in def2-TZVP. The level with the largest share (98%) of the orbital that ωB97X-D3(BJ)'s ion lacks is moved to ωB97M-V's vertical ionisation energy, as is any that lies above that, and the others keep Hartree–Fock's energies, which are often too deep. The rates depend strongly on those levels, so they're rougher than the peak. It's the total over all the ions that a collision gives, but leaves out excitation followed by autoionisation. Orbitals of like energies are listed together. Atoms beyond Ne have that basis uncontracted, and SBKJC core potentials, after Huo and Kim (Chem. Phys. Lett. 319, 576). Ionisation from those cores is left out.", "on_G₀W₀'s_levels": "The same sum, on ωB97X-D3(BJ)'s orbitals in that basis, with their binding energies from PySCF's G₀W₀ (density-fitted, by analytic continuation), and with no level moved. Each estimates a band of the photoelectron spectrum, without spin–orbit coupling, though beyond about 20 eV a real band often breaks up into satellites. Levels that DFT puts deeper than 40 eV only keep DFT's energies, and are marked so. A level's make-up is Löwdin's, in the free atoms' orbitals.", "dipole_and_polarisability": "ωB97M-V without its VV10 term, in PySCF, with all electrons in x2c-TZVPPall and diffuse functions. The polarisability is the electronic part alone, from the dipole in small static fields."}, "checks_against_measurements": ["On 13 measured peak cross sections of main-group molecules (etchants, CO2 and halides of Si, Ga, Ge and Sn), BEB on Hartree–Fock's levels is off by a mean of 1.54 Å² (20.6%), and it misses the limits that were set beforehand (20% in values, 50% in their differences, and 85% of those with the right sign). Its mean signed error is -9.8%, and its largest is 3.71 Å². Its differences between related molecules are 38% off, and 10 of the 11 that are clearly not zero have the right sign. On those 13, BEB on G₀W₀'s levels is off by 22.7%, and misses the limits too. On 7 more (alcohols, oxides of nitrogen and C2H2), which are too few to judge, the two are off by 12.5% and 20.6%, or 16.1% and 19.5% with a rough value for SiMe4.", "The rates, and the cross sections away from the peak, aren't checked.", "On 240 measured photoelectron bands up to 20 eV, of 50 small closed-shell molecules with no metal (matched in order), G₀W₀ is off by a mean of 0.24 eV (1.6%) and at most 1.0 eV, which passes the limit of 3% that was set beforehand. On 58 measured first bands of closed shells, many with heavy atoms, G₀W₀ is off by a mean of 0.15 eV (1.3%) and at most 0.5 eV, which passes the limit of 3% that was set beforehand. Radicals' aren't checked.", "On 16 measured polarisabilities (of hydrides, halides, three metallocenes and OsO4), ωB97M-V is off by a mean of 0.31 Å³ (3.6%), which passes the limit of 6% that was set beforehand, as do its trends. It had no case like this one, so this counts as unchecked."], "vertical_ionisation_energy_eV": {"ωB97M-V": 9.34, "PBE0-D3(BJ)": 9.09, "r²SCAN-D4": 8.95, "B2GP-PLYP-D3(BJ)": 9.38, "CCSD(T)": 9.47}, "Hartree–Fock_orbitals_[binding_eV,kinetic_eV,electrons]": [[10.5, 33.0, 2, "moved to the ionisation energy"], [10.8, 35.3, 2], [11.7, 36.1, 2], [12.4, 18.1, 2], [12.8, 15.0, 2], [13.3, 20.8, 2], [14.0, 20.2, 2], [14.2, 29.2, 2], [14.9, 25.3, 6], [15.1, 25.6, 2], [15.9, 25.4, 2], [18.5, 17.6, 2], [19.8, 15.3, 2], [25.1, 37.6, 4], [29.5, 92.4, 2], [31.7, 347.2, 8], [32.1, 304.6, 2], [122.8, 166.7, 6], [178.8, 88.6, 2], [305.1, 435.9, 4], [422.3, 601.9, 2]], "BEB_cross_section_Å²": {"10 eV": 0.0999, "12 eV": 0.563, "15 eV": 2.31, "20 eV": 6.83, "30 eV": 13.1, "50 eV": 17.8, "70 eV": 18.6, "100 eV": 17.9, "200 eV": 14.0, "500 eV": 8.25, "1000 eV": 5.05}, "its_peak": {"eV": 70, "Å²": 18.6}, "BEB_rate_coefficient_for_Maxwellian_electrons_m³_per_s": {"kT = 2 eV": {"value": 3.9e-16, "with_the_methods'_highest_and_lowest_ionisation_energies": [3.8e-16, 4.4e-16]}, "kT = 3 eV": {"value": 3.4e-15, "with_the_methods'_highest_and_lowest_ionisation_energies": [3.4e-15, 3.7e-15]}, "kT = 5 eV": {"value": 2.4e-14, "with_the_methods'_highest_and_lowest_ionisation_energies": [2.4e-14, 2.5e-14]}, "kT = 10 eV": {"value": 1.3e-13, "with_the_methods'_highest_and_lowest_ionisation_energies": [1.3e-13, 1.3e-13]}}, "on_G₀W₀'s_levels": {"G₀W₀_levels_[binding_eV,kinetic_eV,electrons,make-up]": [[9.7, 34.5, 2, "60% N 2p, 31% H 1s"], [10.2, 38.1, 2, "71% C 2p"], [10.9, 38.9, 2, "37% N 2p, 25% H 1s"], [11.9, 18.7, 2, "59% H 1s, 31% Si 3p"], [12.3, 15.1, 2, "60% H 1s, 36% Si 3p"], [12.7, 22.4, 2, "40% H 1s, 25% Si 3p"], [13.1, 20.5, 2, "34% H 1s, 34% Si 3p"], [13.2, 29.7, 2, "43% N 2p, 24% H 1s"], [14.1, 26.5, 6, "56% C 2p, 35% H 1s"], [14.2, 24.5, 2, "53% C 2p, 35% H 1s"], [14.8, 26.2, 2, "26% N 2p, 20% C 2p"], [17.1, 20.2, 2, "37% H 1s, 31% Si 3s"], [18.1, 15.7, 2, "41% Si 3s, 31% H 1s"], [22.0, 46.3, 2, "48% C 2s, 36% H 1s"], [22.2, 52.1, 2, "47% C 2s, 36% H 1s"], [24.9, 254.1, 2, "66% Ga 3d"], [25.9, 343.5, 8, "97% Ga 3d"], [26.1, 138.1, 2, "43% N 2s, 32% Ga 3d"], [105.0, 165.6, 6, "100% Ga 3p", "DFT's"], [155.9, 87.9, 2, "99% Ga 3s", "DFT's"], [279.2, 435.5, 4, "99% C 1s", "DFT's"], [391.3, 601.4, 2, "100% N 1s", "DFT's"]], "BEB_cross_section_Å²": {"10 eV": 0.033, "12 eV": 0.629, "15 eV": 3.02, "20 eV": 8.05, "30 eV": 14.7, "50 eV": 19.6, "70 eV": 20.3, "100 eV": 19.4, "200 eV": 15.2, "500 eV": 8.97, "1000 eV": 5.5}, "its_peak": {"eV": 68, "Å²": 20.3}, "BEB_rate_coefficient_for_Maxwellian_electrons_m³_per_s": {"kT = 2 eV": 4.6e-16, "kT = 3 eV": 4.1e-15, "kT = 5 eV": 2.8e-14, "kT = 10 eV": 1.5e-13}, "agreement": "Its first level, at 9.74 eV, is 4% above ωB97M-V's vertical ionisation energy. Its peak is 9% above that on Hartree–Fock's levels, and its rate at kT = 3 eV is 19% above theirs."}, "in_ωB97M-V": {"dipole_moment_D": 1.92, "mean_polarisability_Å³": 16.8}, "atoms_in_ωB97X-D3(BJ)_Å": "Ga 0.000 0.000 0.000; C 0.717 -1.553 0.951; H 1.378 -1.236 1.774; H -0.088 -2.176 1.368; H 1.325 -2.175 0.274; C -1.879 0.485 -0.285; H -2.106 1.442 0.214; H -2.087 0.626 -1.358; H -2.567 -0.279 0.105; Si 0.573 2.586 -1.563; N 1.206 1.208 -0.746; Si 2.912 1.006 -0.653; H -0.298 3.406 -0.676; H 1.703 3.439 -2.026; H -0.242 2.207 -2.751; H 3.564 2.121 0.091; H 3.536 0.958 -2.006; H 3.226 -0.266 0.049", "run_times": ["ωB97X-D3(BJ) relaxations of a neutral species, with its vibrations, and its single points in four functionals and with spin–orbit coupling, and its ions at that structure, its Hartree–Fock orbitals and its dipole in small fields, in PySCF (18 atoms): 586 s on 8 vCPUs (Intel Xeon).", "ωB97X-D3(BJ) single points of a neutral and its cation, with the neutral's Hartree–Fock orbitals and G0W0 levels, in PySCF (18 atoms): 292 s on 8 vCPUs (AMD EPYC)."]}